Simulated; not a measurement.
{"formula": "CsMo3Br3Cl4", "space_group": "P-31c", "property": "electric field gradients and quadrupole couplings", "method": {"name": "r²SCAN+U+rVV10 (U = 2.7 eV on Mo)", "program": "dft", "known_error": "In our tests on 74 crystals, none a known magnet or with a U, 83 quadrupole couplings lay typically 10% from the measured ones, but small ones can be far off, and in four salts with nearly degenerate d orbitals Fe's Mössbauer splittings were mostly 1.6 to 3 times too large."}, "notes": ["The gradients are for atoms at rest. Vzz is the tensor's principal value of largest size. A coupling is the size of eQVzz/h, for the isotope's tabulated quadrupole moment Q (Stone, IAEA, INDC(NDS)-0833, 2021). A site's number counts its element's sites in the structure's order.", "The remaining notes are on the crystal's structure and ground state.", "A U works against bonds between atoms of Mo or W, and favours moments in their place. There are such bonds in this crystal, whose energy above the hull may therefore be much too high, unless the competing phases have them too.", "In our tests on five chlorides and bromides, the gap in r²SCAN with a U was up to 1.5 eV too narrow."], "caution": "The crystal's structure or ground state is in some doubt; see the notes after the results.", "values": {"sites": {"Cs1": {"Vzz_1e21_V_per_m2": 8.55, "asymmetry": 0.0, "isotope": "133Cs", "quadrupole_coupling_size_MHz": 0.709, "highest_NQR_line_MHz": 0.152}, "Cs2": {"Vzz_1e21_V_per_m2": -0.94, "asymmetry": 0.0, "isotope": "133Cs", "quadrupole_coupling_size_MHz": 0.078, "highest_NQR_line_MHz": 0.017}, "Mo": {"Vzz_1e21_V_per_m2": -12.0, "asymmetry": 0.13, "isotope": "95Mo", "quadrupole_coupling_size_MHz": 6.38, "highest_NQR_line_MHz": 1.91}, "Br": {"Vzz_1e21_V_per_m2": 21.0, "asymmetry": 0.21, "isotope": "79Br", "quadrupole_coupling_size_MHz": 157, "highest_NQR_line_MHz": 79.0}, "Cl1": {"Vzz_1e21_V_per_m2": 6.65, "asymmetry": 0.0, "Vzz_axis": "along c", "isotope": "35Cl", "quadrupole_coupling_size_MHz": 13.1, "highest_NQR_line_MHz": 6.57}, "Cl2": {"Vzz_1e21_V_per_m2": 7.16, "asymmetry": 0.31, "Vzz_axis": "at 38° to its shortest bond (to Mo)", "isotope": "35Cl", "quadrupole_coupling_size_MHz": 14.1, "highest_NQR_line_MHz": 7.19}}}, "structure": {"cell": {"a": 10.009, "c": 14.715}, "sites": [["Cs", "2b", 0, 0, 0], ["Cs", "2c", "1/3", "2/3", 0.25], ["Mo", "12i", 0.1825, 0.5172, 0.678], ["Br", "12i", 0.043, 0.3525, 0.0838], ["Cl", "4f", "1/3", "2/3", 0.5438], ["Cl", "12i", 0.0472, 0.3759, 0.8205]], "relaxed_in": "r²SCAN+U+rVV10 (U = 2.7 eV on Mo)", "starting_structure": "a calculated one from the Materials Project"}, "ground_state": {"method": "r²SCAN+U+rVV10", "program": "dft", "energy_above_hull_meV_per_atom": 269, "magnetic_order": "none"}, "notes_on_the_results": {"notes": ["By Löwdin's projections, Cl1's p orbital along the axis of Vzz holds 1.68 electrons, and the two across it 1.77 each on average; Cl2's p orbital along the axis of Vzz holds 1.68 electrons, and the two across it 1.79 each on average. These counts move charge from anions to cations, so they compare only between sites with like neighbours, and to about 0.03 electron. In our tests an imbalance of under 0.2 electron followed the gradient poorly.", "The remaining notes are on the crystal's structure and ground state.", "The crystal's relaxation began in space group P31c with 44 atoms in the primitive cell, and ended within 0.03 Å of the higher symmetry of space group P-31c.", "The lowest calculated mixture of competing phases rests on the fitted energy of Mo, with which that metal's compounds are usually off by 0.1 eV for each of its atoms, and seldom by over 0.3. Alloys and other metal-rich compounds of Mo are left out in r²SCAN+U+rVV10, and one of them might lower the mixture."]}, "run_times": {"this_property": ["r²SCAN+U+rVV10 single point with electric field gradients (44 atoms, 48 k-points): 62 s on 16 vCPUs (AMD EPYC).", "r²SCAN+U+rVV10 single point (44 atoms, 48 k-points): 92 s on 16 vCPUs (AMD EPYC).", "Together these used 41 vCPU-minutes."]}}